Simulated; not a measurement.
{"formula": "Bi2O(SO4)2", "space_group": "P-1", "property": "vacancy", "of": {"defect": "S vacancy", "site": ["S", "2i", 0.3354, 0.0822, 0.5839], "charge": 0}, "method": {"name": "r²SCAN supercell, relaxed in a fixed cell", "program": "dft", "known_error": "In 25 pure metals the vacancy's energy was 0.3 eV from the measured one on average and up to 1.1 eV off, and five vacancies other than O's in compounds with a gap were 0.2 to 1.1 eV too low; no alloy or metallic compound was checked, and of magnetic compounds only two oxides, whose O vacancies were 0.3 and 0.9 eV too high."}, "notes": ["It is in a supercell of 156 atoms that repeats every 13.1 Å.", "In the compound the chemical potential of S is at most its element's, and wherever it is lower, the vacancy costs less by as much.", "Only the neutral defect was calculated, though in a crystal with a gap a charged one may cost less.", "An element's sites are numbered in the order in which the structure lists them.", "The values leave out spin–orbit coupling.", "The remaining notes are on the crystal's structure and ground state.", "With spin–orbit coupling a gap in r²SCAN is usually too narrow, so it needn't be nearer the real one than the gap without."], "caution": "The crystal's structure or ground state is in some doubt; see the notes after the results.", "values": {"formation_energy_with_its_atom_put_in_its_element_eV": 7.93, "the_same_with_no_atom_moved_eV": 14.81, "element_as": "orthorhombic S₈ (space group Fddd)", "change_of_net_moment_muB": 2.0}, "structure": {"cell": {"a": 6.752, "b": 11.268, "c": 14.283, "alpha": 79.68, "beta": 88.19, "gamma": 89.53}, "sites": [["Bi", "2i", 0.1561, 0.0062, 0.3629], ["Bi", "2i", 0.1679, 0.4571, 0.8447], ["Bi", "2i", 0.2242, 0.1359, 0.8696], ["Bi", "2i", 0.2493, 0.3676, 0.6217], ["Bi", "2i", 0.321, 0.2688, 0.0888], ["Bi", "2i", 0.3195, 0.7034, 0.6257], ["S", "2i", 0.1844, 0.8133, 0.8141], ["S", "2i", 0.2005, 0.314, 0.3298], ["S", "2i", 0.2562, 0.6675, 0.401], ["S", "2i", 0.263, 0.9462, 0.1152], ["S", "2i", 0.3176, 0.5728, 0.0793], ["S", "2i", 0.3354, 0.0822, 0.5839], ["O", "2i", 0.0215, 0.7765, 0.8841], ["O", "2i", 0.0411, 0.2915, 0.404], ["O", "2i", 0.0951, 0.5971, 0.3708], ["O", "2i", 0.1068, 0.8897, 0.0689], ["O", "2i", 0.1071, 0.8706, 0.7199], ["O", "2i", 0.1293, 0.3758, 0.2386], ["O", "2i", 0.1633, 0.6255, 0.1334], ["O", "2i", 0.1832, 0.7876, 0.4147], ["O", "2i", 0.1959, 0.0097, 0.5352], ["O", "2i", 0.1947, 0.3043, 0.7694], ["O", "2i", 0.1811, 0.9776, 0.206], ["O", "2i", 0.2153, 0.1269, 0.6594], ["O", "2i", 0.2266, 0.4677, 0.042], ["O", "2i", 0.2326, 0.2783, 0.9486], ["O", "2i", 0.2533, 0.5237, 0.6871], ["O", "2i", 0.2906, 0.1943, 0.3148], ["O", "2i", 0.2959, 0.703, 0.7941], ["O", "2i", 0.3245, 0.06, 0.0509], ["O", "2i", 0.3233, 0.8918, 0.8497], ["O", "2i", 0.327, 0.6018, 0.4952], ["O", "2i", 0.3646, 0.3808, 0.3634], ["O", "2i", 0.3842, 0.6607, 0.9955], ["O", "2i", 0.4159, 0.1832, 0.5157], ["O", "2i", 0.4225, 0.6781, 0.3308], ["O", "2i", 0.4301, 0.8624, 0.135], ["O", "2i", 0.4826, 0.5243, 0.1399], ["O", "2i", 0.4943, 1.0007, 0.6275]], "relaxed_in": "r²SCAN", "starting_structure": "a measured one from the Crystallography Open Database"}, "ground_state": {"method": "r²SCAN", "program": "dft", "energy_above_hull_meV_per_atom": 0, "magnetic_order": "none"}, "notes_on_the_results": {"notes": ["Of the sites that DFT relaxed, the cheapest is S6.", "Relaxing moves the nearest atoms: 4 O by between 0.16 Å inwards and 1.08 Å outwards. That counts only the distance from the site, and the whole move is up to 2.40 Å. The distances that shorten by 0.4 Å or more, to under 3.6 Å, are 1 O–O from 2.43 to 1.20 Å, 1 Bi–O from 4.70 to 2.25 Å, 1 Bi–O from 2.74 to 2.25 Å, 1 Bi–O from 2.99 to 2.36 Å, 1 O–O from 2.40 to 1.53 Å, 1 Bi–O from 2.99 to 2.49 Å and 17 more, which may include new bonds.", "The crystal's gap in r²SCAN is 4.37 eV, and the vacancy leaves 2.0 electrons in it, about 0.6 eV above the valence band, and 2.0 empty states in it, about 2.1 eV above the valence band.", "A learned potential (PET-OMat) gave DFT its first guesses. It also pushed the atoms around this vacancy to look for other minima, and the lowest that it reached in that way led DFT to a higher form. 30 further starting structures for DFT, on three of the sites, had a new bond or two between the vacancy's anions, or one anion moved into the empty site. One of the first kind gave the lowest form. Such a starting structure might lower another site too. Also relaxed: S2 from a starting structure with bonded anions, 0.28 eV higher (its largest move is O's 1.67 Å, its shortest new contact is O–O at 1.39 Å and its highest filled level lies about 0.4 eV above the valence band); S6 from its first guess, 0.35 eV higher (its largest move is O's 1.29 Å, its shortest new contact is O–O at 1.36 Å and its highest filled level lies about 0.3 eV above the valence band); S6 from a starting structure with bonded anions, 0.43 eV higher (its largest move is O's 1.33 Å, its shortest new contact is O–O at 1.37 Å and its highest filled level lies about 0.5 eV above the valence band); S6 from a starting structure with bonded anions, 0.48 eV higher; S2 from a pushed guess, 0.48 eV higher; S2 from the undistorted crystal, 0.52 eV higher; S6 from the undistorted crystal, 0.53 eV higher; S4 from the undistorted crystal, 0.54 eV higher; S4 from a starting structure with bonded anions, 0.57 eV higher; S6 from a starting structure with bonded anions, 0.61 eV higher; S4 from a starting structure with bonded anions, 0.65 eV higher; S2 from a starting structure with bonded anions, 0.65 eV higher; and 15 more. Further sites were relaxed only with that potential, which puts S1, S5 and S3 higher, though it can misrank them.", "The remaining notes are on the crystal's structure and ground state.", "The ground state's band edges weren't searched for again with spin–orbit coupling, so its gap with that may be too wide.", "Without spin–orbit coupling, a wide gap in r²SCAN of an oxide of Bi is typically within about 10% of the measured edge of absorption."]}, "run_times": {"this_property": ["Choice of a supercell: 2 s on 16 vCPUs (AMD EPYC).", "The learned potential PET-OMat, relaxations of a supercell with a vacancy (155 atoms, 6 defect positions): 9.8 min on 16 vCPUs (AMD EPYC).", "r²SCAN relaxation in a fixed cell, 45 runs (4 k-points): from 78 s (156 atoms, 8 steps) to 9.5 min (155 atoms, spin-polarised, 25 steps) on 16 vCPUs (AMD EPYC), summing to 2.9 h.", "r²SCAN single point, 86 runs: from 20 s (78 atoms, 16 k-points) to 5.0 min (155 atoms, 4 k-points, spin-polarised) on 16 vCPUs, summing to 2.4 h.", "Together these used 88 vCPU-hours.", "Its runs, timed or not, include those on the perfect crystal, but not any shared ones behind its element's energy."]}}